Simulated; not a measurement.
{"material": "Ta₂Co on GaN(000-1)", "family": "contacts to nitride semiconductors", "design": {"semiconductor": "GaN", "face": "(000-1)", "contact": "Ta2Co"}, "name": "Ta₂Co on GaN(000-1)", "semiconductor": "GaN", "semiconductor_face": "(000-1)", "contact": "Ta2Co", "contact_structure": "relaxed from COD 1524529", "contact_space_group": "I4/mcm", "spin": "none, so any magnetic order is left out", "terminating_element": null, "segregated_element": null, "method": "Periodic cells of alternating semiconductor and contact, each with two interfaces and its own orientation of the contact, which takes the strain. The learned potential PET-MAD chose each cell's endings and arrangement. Our DFT code then relaxed all but the semiconductor's middle in r²SCAN (PAW, 480 eV). A barrier joins r²SCAN's Fermi level to the bulk's HSE06 band edges through the electrostatic potential in that middle, with spin–orbit coupling in the valence edge. It is the named face's, and the interface energy is the mean of that face's and the opposite one's. The interface energy is against the bulk semiconductor and the strained contact, whose strain energy is the learned potential's, at the chemical potentials given, which are in the middle of any range that is left free, and against the pure element for any added atoms. That with no reservoir has each cell at the potentials that favour it least, of those that the two crystals allow. A relaxation has settled once its forces are under 0.12 eV/Å and the next step promises under 0.03 eV, or once they are under 0.35 eV/Å and two steps have gained under 0.03 eV.", "check_against_measurements": {"summary": "This method failed its comparison with measurements on such contacts. Against published electron barriers of 13 contacts on GaN and AlN, it was 1.16 eV off (root mean square), though studies of n-type and p-type layers differ by more than that among themselves. Within one study, the difference between two contacts was 1.00 eV off, which is worse than the 0.42 eV of predicting none. AlGaN₂, BN, most compounds and interface energies are unchecked. That comparison came before the search was made to favour stoichiometric faces, and a rerun of most of its cases was still worse than predicting none. The calculated gaps of GaN and AlN are 3.15 and 5.61 eV, against a measured 3.43 (Liu et al., MRS Proceedings) and 6.02 (Physical Review B 82, 075208, 2010). So these values are this method's, and aren't known to be a real contact's.", "properties": {}}, "notes": ["with one cell, the barrier is that of the arrangement found, and another search could give a different one", "on this polar face the barrier is rough, as the potential's slope in the semiconductor's middle is followed in a straight line to the face", "every interface is clean and at 0 K; the search lets the outer 3 to 4 Å of each crystal mix, which for a reactive metal can take up most or all of the contact, as that may be only 11 Å thick", "the search is short and can miss the lowest arrangement, and the barriers have no image lowering or band bending", "the k-mesh is shifted to leave out the zone's centre, so states at a band's very edge aren't sampled; a negative barrier means that the Fermi level lies in the band, and its size is rough", "VASP supplied the band edges' small steps from the k-mesh to the true extrema, and the spin–orbit shift", "in choosing the cells, any more or less N than a stoichiometric face has was priced at whichever end of the semiconductor's range of chemical potentials favours it least", "the search could add or remove outer atoms, so the element that meets the contact needn't be the one that usually ends this face"], "caution": "Some of these results are doubtful; see the notes after them.", "electron_barrier_eV": 1.04, "hole_barrier_eV": 2.11, "hse06_band_gap_eV": 3.15, "interface_energy_J_per_m2": 0.82, "interface_energy_with_no_reservoir_J_per_m2": 1.64, "values_are": "means over the cells", "cells_without_a_result": 0, "barrier_standard_error_eV": 0.27, "barrier_standard_error_is": "from the 0.27 eV by which such a contact's cells usually scatter", "chemical_potentials_against_the_elements_eV": {"Ga": -0.65, "N": -0.65, "Ta": -0.14, "Co": -0.28}, "cells": [{"contact_face": "(110)", "contact_strains_percent": [-1.9, -1.9], "area_angstrom2": 61.6, "formula": "Co18Ga56N64Ta44", "electron_barrier_eV": 1.04, "hole_barrier_eV": 2.11, "interface_energy_J_per_m2": 0.82, "rough_electron_barrier_at_the_opposite_face_eV": 0.83, "depth_of_the_deepest_atom_whose_bonding_differs_from_the_bulks_angstrom": 5.2, "k_mesh": [4, 4, 1], "largest_force_eV_per_angstrom": 0.103, "relaxation_settled": true, "thickest_mixed_layer_angstrom": 1.1, "contact_atoms": 62, "contact_atoms_over_3.6_angstrom_from_the_semiconductors": 33, "structure_from_the_learned_potential": {"lattice_angstrom": [[6.377, 5.523, 0.0], [-7.971, 2.761, 0.0], [2.274, -0.344, 37.734]], "species": ["Ta", "Ta", "Ta", "Ta", "Ta", "Ta", "Ta", "Ta", "Ta", "N", "N", "Ta", "N", "N", "Ta", "N", "Ta", "N", "N", "Ga", "N", "N", "Ga", "Ga", "N", "Ga", "Ga", "N", "N", "N", "N", "Ga", "Ga", "Ga", "Ga", "Ga", "Ga", "Ga", "Ga", "Ga", "N", "N", "N", "N", "N", "N", "N", "Ga", "Ga", "Ga", "Ga", "Ga", "Ga", "Ga", "N", "N", "N", "N", "N", "N", "N", "Ga", "Ga", "Ga", "Ga", "Ga", "Ga", "Ga", "N", "N", "N", "N", "N", "N", "N", "Ga", "Ga", "Ga", "Ga", "Ga", "Ga", "Ga", "N", "N", "N", "N", "N", "N", "N", "Ga", "Ga", "Ga", "Ga", "Ga", "Ga", "Ga", "N", "N", "N", "N", "N", "N", "N", "Ga", "Ga", "Ga", "Ga", "Ga", "Ga", "Ga", "N", "N", "N", "N", "N", "N", "N", "Ga", "Ga", "Ga", "Ga", "Ga", "Ga", "Ga", "N", "N", "N", "N", "N", "N", "N", "Ta", "Ta", "Ta", "Ta", "Ta", "N", "Ta", "Ta", "Ta", "Co", "Co", "Co", "Co", "Co", "Co", "Ta", "Ta", "Ta", "Ta", "Ta", "Ta", "Ta", "Ta", "Ta", "Ta", "Ta", "Ta", "Co", "Co", "Co", "Co", "Co", "Co", "Ta", "Ta", "Ta", "Ta", "Ta", "Ta", "Ta", "Ta", "Ta", "Ta", "Ta", "Ta", "Co", "Co", "Co", "Co", "Co", "Co"], "cartesian_positions_angstrom": [[-5.408, 2.155, -13.284], [-0.668, 3.017, -13.235], [4.203, 4.013, -13.192], [-1.065, 5.654, -11.996], [1.658, 5.002, -11.975], [1.862, 2.084, -12.014], [-3.349, 4.138, -11.95], [-0.043, 0.21, -11.709], [-2.782, 1.271, -11.705], [0.174, 3.814, -11.391], [3.367, 3.173, -11.328], [-5.45, 2.171, -10.597], [-3.16, 2.955, -10.297], [1.961, 5.977, -10.185], [-0.96, 2.639, -10.291], [-1.007, 6.829, -10.265], [4.753, 4.062, -10.309], [1.314, 1.233, -10.194], [-1.481, 0.596, -10.068], [-3.148, 3.581, -8.43], [-3.006, 5.515, -8.743], [-4.726, 2.725, -7.671], [1.798, 6.259, -8.217], [-6.367, 3.741, -8.229], [-1.566, 2.716, -7.605], [-1.292, 6.453, -8.303], [-1.509, 0.795, -8.044], [0.133, 5.488, -7.512], [6.489, 5.458, -7.49], [3.314, 5.403, -7.423], [1.727, 2.732, -7.44], [3.555, 3.439, -7.507], [0.166, 3.663, -8.131], [-4.763, 2.767, -5.604], [-3.23, 5.538, -5.506], [-1.604, 2.766, -5.543], [0.016, 5.525, -5.519], [0.036, -0.033, -5.517], [1.582, 2.739, -5.46], [3.197, 5.539, -5.449], [-6.35, 3.655, -4.897], [3.13, 3.712, -4.802], [-3.188, 3.674, -4.909], [-1.591, 6.42, -4.889], [-1.558, 0.924, -4.906], [-0.018, 3.679, -4.911], [1.595, 6.468, -4.91], [-6.377, 3.682, -2.917], [3.188, 3.682, -2.917], [-3.188, 3.682, -2.917], [-1.594, 6.443, -2.917], [-1.594, 0.92, -2.917], [0.0, 3.682, -2.917], [1.594, 6.443, -2.917], [-4.783, 2.761, -2.277], [-3.188, 5.522, -2.277], [-1.594, 2.761, -2.277], [0.0, 5.522, -2.277], [0.0, 0.0, -2.277], [1.594, 2.761, -2.277], [3.188, 5.522, -2.277], [-4.783, 2.761, -0.32], [-3.188, 5.522, -0.32], [-1.594, 2.761, -0.32], [0.0, 5.522, -0.32], [0.0, 0.0, -0.32], [1.594, 2.761, -0.32], [3.188, 5.522, -0.32], [-6.377, 3.682, 0.32], [3.188, 3.682, 0.32], [-3.188, 3.682, 0.32], [-1.594, 6.443, 0.32], [-1.594, 0.92, 0.32], [0.0, 3.682, 0.32], [1.594, 6.443, 0.32], [-6.377, 3.682, 2.277], [3.188, 3.682, 2.277], [-3.188, 3.682, 2.277], [-1.594, 6.443, 2.277], [-1.594, 0.92, 2.277], [0.0, 3.682, 2.277], [1.594, 6.443, 2.277], [-4.783, 2.761, 2.917], [-3.188, 5.522, 2.917], [-1.594, 2.761, 2.917], [0.0, 5.522, 2.917], [0.0, 0.0, 2.917], [1.594, 2.761, 2.917], [3.188, 5.522, 2.917], [-4.785, 2.763, 4.87], [-3.188, 5.525, 4.867], [-1.599, 2.765, 4.862], [0.004, 5.537, 4.86], [0.004, 0.001, 4.863], [1.604, 2.759, 4.865], [3.183, 5.523, 4.867], [-6.378, 3.682, 5.523], [3.193, 3.683, 5.525], [-3.194, 3.684, 5.518], [-1.596, 6.443, 5.512], [-1.595, 0.919, 5.491], [0.005, 3.69, 5.475], [1.595, 6.448, 5.529], [0.015, 3.707, 7.397], [-1.594, 0.905, 7.426], [-1.594, 6.441, 7.458], [-3.202, 3.681, 7.467], [-6.389, 3.678, 7.478], [3.198, 3.688, 7.477], [1.596, 6.453, 7.487], [-1.577, 2.762, 8.015], [1.587, 2.771, 8.078], [-0.008, 5.533, 8.104], [-1.602, 8.268, 8.102], [3.19, 5.533, 8.114], [-3.178, 5.518, 8.133], [-4.796, 2.773, 8.144], [-1.345, 2.827, 9.92], [1.455, 2.882, 10.018], [6.135, 5.548, 10.058], [0.007, 5.398, 10.066], [-3.169, 5.46, 10.073], [-4.826, 2.77, 10.09], [3.394, 5.553, 10.082], [-3.105, 3.592, 10.654], [3.202, 3.639, 10.679], [-6.502, 3.692, 10.686], [1.583, 6.412, 10.699], [-1.589, 6.366, 10.855], [-2.488, 1.099, 12.343], [0.957, 3.377, 12.337], [-2.404, 3.076, 12.531], [0.904, 1.43, 12.572], [1.942, 6.551, 12.71], [2.942, 3.46, 12.724], [-1.721, 6.254, 12.906], [-3.315, 4.974, 13.226], [4.708, 5.704, 13.925], [0.168, 4.327, 13.912], [-4.749, 3.618, 14.12], [-7.214, 3.062, 14.759], [2.44, 5.0, 14.786], [-2.27, 4.195, 14.806], [0.692, 6.772, 14.772], [-0.765, 2.26, 14.845], [-3.804, 6.002, 14.87], [-3.198, 1.842, 15.694], [1.684, 2.659, 15.694], [-1.513, 6.42, 15.79], [3.783, 4.589, 17.053], [-5.767, 2.733, 17.065], [-1.002, 3.655, 17.055], [-3.706, 4.532, 17.069], [1.112, 5.446, 17.052], [-0.495, 0.877, 17.063], [1.652, 2.712, 18.466], [-1.535, 6.399, 18.507], [-3.141, 1.803, 18.465], [2.444, 5.021, 19.265], [-7.131, 3.175, 19.263], [-2.338, 4.1, 19.272], [-3.929, 5.949, 19.269], [0.847, 6.856, 19.269], [-0.749, 2.26, 19.26], [4.836, 5.494, 20.055], [-4.737, 3.636, 20.034], [0.062, 4.545, 20.055], [2.195, 6.418, 21.456], [0.598, 1.81, 21.464], [-2.569, 5.509, 21.458], [2.664, 3.597, 21.449], [-0.495, 7.302, 21.469], [-2.088, 2.695, 21.462], [0.055, 4.56, 22.891], [4.895, 5.494, 22.89], [-4.776, 3.627, 22.866], [0.85, 6.852, 23.685], [-0.738, 2.267, 23.717], [-3.924, 5.949, 23.565], [2.494, 5.022, 23.574], [-7.12, 3.167, 23.732], [-2.376, 4.1, 23.585]]}, "structure_relaxed_in_r2scan": {"lattice_angstrom": [[6.377, 5.523, 0.0], [-7.971, 2.761, 0.0], [2.151, -0.35, 37.669]], "species": ["Ta", "Ta", "Ta", "Ta", "Ta", "Ta", "Ta", "Ta", "Ta", "N", "N", "Ta", "N", "N", "Ta", "N", "Ta", "N", "N", "Ga", "N", "N", "Ga", "Ga", "N", "Ga", "Ga", "N", "N", "N", "N", "Ga", "Ga", "Ga", "Ga", "Ga", "Ga", "Ga", "Ga", "Ga", "N", "N", "N", "N", "N", "N", "N", "Ga", "Ga", "Ga", "Ga", "Ga", "Ga", "Ga", "N", "N", "N", "N", "N", "N", "N", "Ga", "Ga", "Ga", "Ga", "Ga", "Ga", "Ga", "N", "N", "N", "N", "N", "N", "N", "Ga", "Ga", "Ga", "Ga", "Ga", "Ga", "Ga", "N", "N", "N", "N", "N", "N", "N", "Ga", "Ga", "Ga", "Ga", "Ga", "Ga", "Ga", "N", "N", "N", "N", "N", "N", "N", "Ga", "Ga", "Ga", "Ga", "Ga", "Ga", "Ga", "N", "N", "N", "N", "N", "N", "N", "Ga", "Ga", "Ga", "Ga", "Ga", "Ga", "Ga", "N", "N", "N", "N", "N", "N", "N", "Ta", "Ta", "Ta", "Ta", "Ta", "N", "Ta", "Ta", "Ta", "Co", "Co", "Co", "Co", "Co", "Co", "Ta", "Ta", "Ta", "Ta", "Ta", "Ta", "Ta", "Ta", "Ta", "Ta", "Ta", "Ta", "Co", "Co", "Co", "Co", "Co", "Co", "Ta", "Ta", "Ta", "Ta", "Ta", "Ta", "Ta", "Ta", "Ta", "Ta", "Ta", "Ta", "Co", "Co", "Co", "Co", "Co", "Co"], "cartesian_positions_angstrom": [[-5.384, 2.168, -13.296], [-0.674, 3.034, -13.272], [4.237, 4.038, -13.253], [-1.025, 5.622, -11.987], [1.719, 5.027, -11.977], [1.845, 2.126, -11.957], [-3.344, 4.203, -11.945], [-0.021, 0.235, -11.743], [-2.762, 1.284, -11.736], [0.22, 3.863, -11.38], [3.393, 3.188, -11.326], [-5.417, 2.188, -10.607], [-3.157, 2.974, -10.308], [1.965, 6.0, -10.182], [-0.991, 2.703, -10.369], [-1.003, 6.843, -10.293], [4.798, 4.08, -10.324], [1.402, 1.199, -10.178], [-1.464, 0.64, -10.101], [-3.134, 3.586, -8.409], [-3.026, 5.534, -8.786], [-4.727, 2.713, -7.664], [1.792, 6.251, -8.211], [-6.365, 3.747, -8.207], [-1.585, 2.719, -7.542], [-1.3, 6.452, -8.296], [-1.517, 0.827, -8.06], [0.128, 5.488, -7.504], [6.476, 5.466, -7.496], [3.32, 5.405, -7.42], [1.725, 2.743, -7.433], [3.564, 3.438, -7.516], [0.161, 3.659, -8.196], [-4.762, 2.766, -5.606], [-3.234, 5.536, -5.519], [-1.607, 2.766, -5.544], [0.015, 5.518, -5.525], [0.031, -0.035, -5.522], [1.583, 2.747, -5.472], [3.202, 5.533, -5.454], [-6.354, 3.659, -4.893], [3.122, 3.719, -4.789], [-3.193, 3.672, -4.888], [-1.587, 6.42, -4.878], [-1.558, 0.922, -4.888], [-0.018, 3.678, -4.893], [1.597, 6.466, -4.9], [-6.377, 3.682, -2.917], [3.188, 3.682, -2.917], [-3.188, 3.682, -2.917], [-1.594, 6.443, -2.917], [-1.594, 0.92, -2.917], [0.0, 3.682, -2.917], [1.594, 6.443, -2.917], [-4.783, 2.761, -2.277], [-3.188, 5.522, -2.277], [-1.594, 2.761, -2.277], [0.0, 5.522, -2.277], [0.0, 0.0, -2.277], [1.594, 2.761, -2.277], [3.188, 5.522, -2.277], [-4.783, 2.761, -0.32], [-3.188, 5.522, -0.32], [-1.594, 2.761, -0.32], [0.0, 5.522, -0.32], [0.0, 0.0, -0.32], [1.594, 2.761, -0.32], [3.188, 5.522, -0.32], [-6.377, 3.682, 0.32], [3.188, 3.682, 0.32], [-3.188, 3.682, 0.32], [-1.594, 6.443, 0.32], [-1.594, 0.92, 0.32], [0.0, 3.682, 0.32], [1.594, 6.443, 0.32], [-6.377, 3.682, 2.277], [3.188, 3.682, 2.277], [-3.188, 3.682, 2.277], [-1.594, 6.443, 2.277], [-1.594, 0.92, 2.277], [0.0, 3.682, 2.277], [1.594, 6.443, 2.277], [-4.783, 2.761, 2.917], [-3.188, 5.522, 2.917], [-1.594, 2.761, 2.917], [0.0, 5.522, 2.917], [0.0, 0.0, 2.917], [1.594, 2.761, 2.917], [3.188, 5.522, 2.917], [-4.783, 2.762, 4.877], [-3.187, 5.517, 4.873], [-1.598, 2.762, 4.868], [0.005, 5.533, 4.868], [0.004, -0.003, 4.867], [1.6, 2.756, 4.871], [3.185, 5.521, 4.873], [-6.379, 3.679, 5.519], [3.193, 3.679, 5.51], [-3.19, 3.678, 5.524], [-1.595, 6.441, 5.505], [-1.591, 0.918, 5.489], [0.002, 3.687, 5.478], [1.598, 6.448, 5.523], [0.008, 3.701, 7.412], [-1.587, 0.902, 7.432], [-1.588, 6.439, 7.459], [-3.189, 3.669, 7.488], [-6.386, 3.676, 7.484], [3.199, 3.682, 7.467], [1.596, 6.454, 7.492], [-1.566, 2.746, 8.051], [1.588, 2.769, 8.063], [-0.005, 5.531, 8.089], [-1.598, 8.266, 8.108], [3.194, 5.525, 8.087], [-3.175, 5.516, 8.11], [-4.796, 2.776, 8.145], [-1.366, 2.716, 9.994], [1.442, 2.969, 10.007], [6.148, 5.52, 10.073], [0.074, 5.379, 10.069], [-3.158, 5.448, 10.056], [-4.828, 2.795, 10.111], [3.414, 5.54, 10.068], [-3.072, 3.588, 10.612], [3.224, 3.643, 10.672], [-6.523, 3.739, 10.728], [1.62, 6.432, 10.669], [-1.556, 6.348, 10.827], [-2.444, 1.072, 12.32], [0.927, 3.636, 12.264], [-2.404, 3.08, 12.544], [0.655, 1.669, 12.495], [1.997, 6.525, 12.678], [2.892, 3.481, 12.702], [-1.8, 6.27, 12.869], [-3.41, 4.936, 13.112], [4.637, 5.685, 13.97], [0.076, 4.396, 13.922], [-4.91, 3.604, 13.965], [-7.295, 3.108, 14.628], [2.372, 5.03, 14.776], [-2.42, 4.201, 14.772], [0.611, 6.792, 14.644], [-0.854, 2.3, 14.789], [-3.901, 5.991, 14.845], [-3.311, 1.899, 15.62], [1.576, 2.642, 15.603], [-1.602, 6.442, 15.72], [3.695, 4.597, 16.976], [-5.885, 2.73, 16.953], [-1.09, 3.668, 16.952], [-3.823, 4.542, 16.996], [1.002, 5.454, 16.958], [-0.62, 0.884, 16.978], [1.536, 2.726, 18.395], [-1.63, 6.418, 18.448], [-3.238, 1.811, 18.395], [2.338, 5.029, 19.176], [-7.218, 3.198, 19.187], [-2.44, 4.106, 19.188], [-4.038, 5.949, 19.181], [0.757, 6.875, 19.18], [-0.846, 2.271, 19.186], [4.729, 5.493, 19.984], [-4.834, 3.655, 19.971], [-0.041, 4.565, 19.996], [2.1, 6.428, 21.367], [0.494, 1.824, 21.393], [-2.665, 5.519, 21.386], [2.562, 3.61, 21.378], [-0.604, 7.31, 21.388], [-2.21, 2.706, 21.366], [-0.055, 4.573, 22.818], [4.774, 5.49, 22.797], [-4.871, 3.651, 22.796], [0.76, 6.87, 23.6], [-0.852, 2.273, 23.626], [-4.028, 5.953, 23.531], [2.397, 5.047, 23.496], [-7.234, 3.184, 23.649], [-2.492, 4.094, 23.526]]}}], "notes_on_the_results": {"notes": ["in cell 1 the two interfaces together hold much more N than the semiconductor's formula gives, as the search could add and remove atoms; a real contact with less N to draw on could have another barrier", "the search could add or remove atoms at the chemical potentials given, as if from a reservoir, and the interface energy includes what that gained; had the two crystals been their only source, with pure elements left over, the same cells would give 1.64 J/m², or less if those elements reacted in turn"]}, "run_times": ["structure search with the learned potential PET-MAD (182 atoms): 1,023 s on 16 vCPUs (AMD EPYC).", "r²SCAN relaxation in our DFT code (182 atoms): 599 s on 16 vCPUs (Intel Xeon).", "r²SCAN single point in our DFT code (182 atoms): 3,073 s on 16 vCPUs (AMD EPYC)."]}